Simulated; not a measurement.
{"formula": "PbMoO4", "space_group": "I4_1/a", "property": "relaxed structure and ground state", "method": {"name": "rev-vdW-DF2", "program": "VASP 6.6.1", "in_general": "The crystal is relaxed with density functional theory in VASP, a plane-wave PAW code, using rev-vdW-DF2, a nonlocal van der Waals functional, with spin. DFT starts from a learned potential's guess (PET-MAD or PET-OMat) where that lies near the starting structure, and from the starting structure too where the guess goes far. A few collinear magnetic orders are tried wherever a moment survives, and the relaxation keeps the starting symmetry unless such an order lowers it. All this is at 0 K, for perfectly ordered crystals, without zero-point energy, spin–orbit coupling or a Hubbard U. VASP gives the energies, forces and stresses, and our own optimiser moves the atoms and the cell, with the stress corrected for the finite cutoff.", "caveats": ["Spin–orbit coupling, which is left out, may narrow this gap. In our tests on 186 insulators with lead, pooled over methods from PBE and r²SCAN to hybrids and G₀W₀, it took 0.3 eV off the gap in the median, and up to 1.4."]}, "values": {"volume_Å3_per_atom": 15.08, "density_g_per_cm3": 6.74, "formation_energy_eV_per_atom": -1.947, "band_gap_eV": 2.66, "least_direct_gap_eV": 2.78, "magnetic_order": "none"}, "structure": {"origin_choice": 2, "cell": {"a": 5.464, "c": 12.127}, "sites": [["Pb", "4a", 0, 0.25, 0.125], ["Mo", "4b", 0, 0.25, 0.625], ["O", "16f", 0.1392, 0.0157, 0.7064]], "relaxed_in": "rev-vdW-DF2", "starting_structure": "a measured one from the Crystallography Open Database", "before_relaxation": {"space_group": "I4_1/a", "origin_choice": 2, "cell": {"a": 5.431, "c": 12.106}, "sites": [["Pb", "4a", 0, 0.25, 0.125], ["Mo", "4b", 0, 0.25, 0.625], ["O", "16f", 0.1366, 0.0148, 0.7061]]}}, "measured": ["Measured at an unlisted temperature: a = 5.431 Å and c = 12.106 Å (Leciejewicz, Zeitschrift für Kristallographie 121, 158, 1965; COD 9008105). The relaxed volume is 1.4% larger. In the measured cell, the relaxed fractional coordinates put every atom within 0.02 Å of its measured place."], "notes_on_the_results": {"notes": ["Relaxed PbMoO₄: space group I4_1/a, 12 atoms in the primitive cell, 15.08 Å³ per atom, 6.74 g/cm³", "Neighbours: Pb has 8 O (4 at 2.62 and 4 at 2.64 Å) [PbO₈ triangular dodecahedron]. Mo has 4 O at 1.79 Å [MoO₄ tetrahedron]. O has 1 Mo at 1.79 Å and 2 Pb at 2.62 and 2.64 Å. The shortest Pb–Mo distance is 3.86 Å.", "Formation energy: −1.947 eV per atom, from fcc Pb (space group Fm-3m), bcc Mo (space group Im-3m) and O₂ molecules.", "Magnetism: no moments survive from a start with parallel spins.", "Band gap (rev-vdW-DF2): 2.66 eV, indirect, from a point near k = (0.33, 0.41, 0) to a point near k = (0.47, 0.03, 0.08). The least direct gap is 2.78 eV, at a point near k = (0.47, 0.02, 0). Spin–orbit coupling, which is left out, may narrow this gap. In our tests on 186 insulators with lead, pooled over methods from PBE and r²SCAN to hybrids and G₀W₀, it took 0.3 eV off the gap in the median, and up to 1.4. Here k is in the reciprocal axes of the conventional cell."]}, "run_times": {"this_calculation": ["VASP, rev-vdW-DF2 single point (12 atoms, 32 k-points, spin-polarised, light settings): 49 s on 16 vCPUs (AMD EPYC).", "The learned potential PET-OMat, finite-difference Hessian to precondition DFT's relaxation, 2 runs (12 atoms): 10 s each on 4 vCPUs (AMD EPYC).", "VASP, rev-vdW-DF2 relaxation, 2 runs (12 atoms): 3.2 min (32 k-points, 4 steps) and 4.8 min (128 k-points, 3 steps) on 16 vCPUs.", "VASP, rev-vdW-DF2 single point with band energies (12 atoms, 75 k-points, bands at 93 k-points): 2.2 min on 16 vCPUs (AMD EPYC).", "Together these used 3.0 vCPU-hours."]}}